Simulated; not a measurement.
{"formula": "Na4GaRh3S8", "space_group": "R-3m", "property": "band gap", "method": {"name": "HSE06, without phonons or spin–orbit coupling, but for the values that name the coupling", "program": "dft", "known_error": "In our tests on 13 compounds of Ru, Rh or Os without moments, to which it gave under 2.3 eV, HSE06's gap was always wider than the measured one, by 0.35 eV on average."}, "notes": ["Whether the gap is direct is left open, since the calculated cell is nearly 4 copies of a smaller one, whose bands it folds together."], "structure": {"cell": {"a": 7.207, "c": 19.038}, "sites": [["Na", "3a", 0, 0, 0], ["Na", "9e", 0.5, 0, 0], ["Ga", "3b", 0, 0, 0.5], ["Rh", "9d", 0.5, 0, 0.5], ["S", "6c", 0, 0, 0.2295], ["S", "18h", 0.1632, 0.8368, 0.1012]], "relaxed_in": "r²SCAN", "starting_structure": "a calculated one from the Alexandria database"}, "values": {"band_gap_eV": 2.13, "gap_type": null, "least_direct_gap_eV": null, "band_gap_with_spin_orbit_eV": 2.13}, "ground_state": {"method": "r²SCAN", "program": "dft", "energy_above_hull_meV_per_atom": 23, "band_gap_eV": 1.28, "magnetic_order": "none"}, "notes_on_the_results": {"notes": ["Spin–orbit coupling doesn't change the gap in r²SCAN on this structure, and so is taken not to change HSE06's."]}, "run_times": {"this_property": ["HSE06 single point (16 atoms, 4×4×4 k-mesh): 28 s on 16 vCPUs (Intel Xeon).", "r²SCAN+SOC single point with band energies (16 atoms, 50 k-points, with a search for the band edges over many further k-points): 16 s on 16 vCPUs (Intel Xeon).", "Together these used 12 vCPU-minutes.", "Of these, the runs added for a study of the band edges with spin–orbit coupling (methods run: r²SCAN+SOC) used 4.3 vCPU-minutes.", "A calculation may also rest on runs that weren't added for it."]}}